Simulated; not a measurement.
{"formula": "CuSb(PO4)2", "space_group": "P2_1/m", "property": "Mössbauer parameters", "of": {"nucleus": "121Sb"}, "method": {"name": "r²SCAN", "program": "dft", "known_error": "In our tests its isomer shifts missed 16 measured ones by 0.5 mm/s on average, and its quadrupole couplings missed 83 measured ones of various elements, three of them Sb's, by 10% in the median."}, "notes": ["The parameters are for atoms at rest. Velocities are for the γ ray of 37.13 keV. The coupling is eQVzz, for the ground level's tabulated quadrupole moment Q of −543 mb (Stone, IAEA, INDC(NDS)-0833, 2021).", "The hyperfine field rests on the calculated magnetic order, leaves out its orbital and dipolar parts, and isn't given as a value. At Sb in Pd₂MnSb it was 15% too large (Phys. Rev. C 13, OSTI 7362589).", "The isomer shift is against InSb, from the density at the nucleus by a straight line that is fitted to the measured shifts of 16 sites. In our tests that line put InSb itself at +0.47 mm/s, and not at zero. How well it ranks similar crystals hasn't been tested.", "Spin–orbit coupling is left out, which can move the gradients at and beside Sb. In our tests it moved some heavy elements' by next to nothing, and Bi's in Bi₂Se₃ by over half.", "The gradients are those of the magnetic state, whose order, uneven filling of the orbitals or slight distortion can give a site a gradient or an asymmetry that the structure's symmetry forbids.", "The remaining notes are on the crystal's structure and ground state.", "r²SCAN binds monovalent Cu in oxides too weakly against divalent Cu and the metal, by about 0.1 eV for each Cu atom in our test against measurement. So it makes Cu₂O unstable against CuO and Cu, though the real one is stable.", "r²SCAN can choose the wrong magnetic order, or give one to a crystal that really has none."], "caution": "The crystal's structure or ground state is in some doubt; see the notes after the results.", "values": {"sites": {"Sb": {"isomer_shift_mm_per_s": -2.77, "quadrupole_coupling_mm_per_s": -2.15, "Vzz_1e21_V_per_m2": 4.89, "asymmetry": 0.19, "Vzz_axis": "at 86° to its shortest bond (to O)", "contact_hyperfine_field_T": null}}}, "structure": {"cell": {"a": 4.844, "b": 6.211, "c": 9.862, "beta": 95.55}, "sites": [["Cu", "2e", 0.1328, 0.25, 0.2084], ["Sb", "2e", 0.4215, 0.25, 0.7051], ["P", "2e", 0.645, 0.25, 0.4067], ["P", "2e", 0.898, 0.25, 0.9026], ["O", "2e", 0.2037, 0.25, 0.8751], ["O", "2e", 0.3304, 0.25, 0.3822], ["O", "2e", 0.7238, 0.25, 0.562], ["O", "2e", 0.8744, 0.25, 0.0534], ["O", "4f", 0.2244, 0.5538, 0.661], ["O", "4f", 0.2698, 0.5601, 0.1729]], "relaxed_in": "r²SCAN", "starting_structure": "a calculated one from the Alexandria database"}, "ground_state": {"method": "r²SCAN", "program": "dft", "energy_above_hull_meV_per_atom": 105, "magnetic_order": "antiferromagnetic"}, "notes_on_the_results": {"notes": ["At Sb the calculation gives a contact hyperfine field of size 65.9 T.", "The remaining notes are on the crystal's structure and ground state.", "In its magnetic order, a distortion strains the crystal by up to 0.2% and shifts atoms by up to 0.04 Å, which is averaged out in the structure that is given.", "The ground state's band edges weren't searched for again with spin–orbit coupling, so its gap with that may be too wide.", "Without a U, the gap in r²SCAN of a compound with moments on an open d shell can be several times too narrow."]}, "run_times": {"this_property": ["r²SCAN single point with electric field gradients (48 atoms, 176 k-points, spin-polarised): 3.2 min on 16 vCPUs (AMD EPYC).", "r²SCAN single point (48 atoms, 176 k-points, spin-polarised): 3.8 min on 16 vCPUs (AMD EPYC).", "Together these used 1.9 vCPU-hours."]}}